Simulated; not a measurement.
{"formula": "C44H26", "space_group": "P-1", "property": "orbital make-up of the electronic states", "method": {"name": "r²SCAN+rVV10, with Löwdin's projections of the states", "program": "our DFT code", "known_error": "In our tests on 61 crystals, our DFT code and VASP agreed within 0.05 eV on a centre and 1 point on a share nine times in ten, but another choice of orbitals often changes a share by 10 to 60% of itself, and typically moves a centre by 0.1 eV, or by 0.3 for an early metal's d and 0.7 for a metal's p."}, "notes": ["Our DFT code projects the states on free atoms' orbitals, made orthogonal by Löwdin's method, and our own script averages over energy, so counts and shares are approximate.", "A shell's centre is the mean energy of the middle 80% of its filled states, over all its element's atoms, and its marks are the means around their 10% and 90% points. Its count includes its share of the bonds, so a formally empty shell has one too.", "Energies are from the valence-band top, and states are counted down to −12 eV, or −17 for C 2p. A shell may have gaps between its marks, so its centre is a mean and needn't be a level. Weight in a distant band can pull a mark far out, and the centre too.", "The shares of the highest filled and the lowest empty state are means over any states that are degenerate with them. Those within 0.3 eV can differ, since a flatter band nearby can outweigh that state.", "The rest of the states lies in shells that aren't named, such as most elements' outer s, or in no orbital, as between the atoms."], "caution": "The crystal's structure or ground state is in some doubt; see the notes after the results.", "values": {"filled_shells": {"C 2p": {"electrons_per_atom": 3.0, "centre_eV": -5.84, "lower_mark_eV": -12.1, "upper_mark_eV": -1.8}, "H 1s": {"electrons_per_atom": 0.7, "centre_eV": -6.47, "lower_mark_eV": -10.4, "upper_mark_eV": -3.7}}, "shares_within_0.3_eV_of_the_valence_band_top_percent": {"C 2p": 99, "the rest": 1}, "shares_within_0.3_eV_of_the_conduction_band_bottom_percent": {"C 2p": 97, "the rest": 3}, "shares_of_the_highest_filled_state_percent": {"C 2p": 99, "the rest": 1}, "shares_of_the_lowest_empty_state_percent": {"C 2p": 97, "the rest": 3}}, "structure": {"cell": {"a": 7.841, "b": 8.61, "c": 10.649, "alpha": 99.08, "beta": 90.6, "gamma": 113.99}, "sites": [["C", "2i", 0.0138, 0.1384, 0.3349], ["C", "2i", 0.0128, 0.4886, 0.7931], ["C", "2i", 0.0359, 0.4139, 0.2852], ["C", "2i", 0.0436, 0.7702, 0.7455], ["C", "2i", 0.067, 0.6952, 0.2398], ["C", "2i", 0.1336, 0.2227, 0.4411], ["C", "2i", 0.1397, 0.5761, 0.9001], ["C", "2i", 0.1626, 0.5015, 0.3951], ["C", "2i", 0.1713, 0.8536, 0.8546], ["C", "2i", 0.189, 0.7791, 0.3448], ["C", "2i", 0.2098, 0.4062, 0.4763], ["C", "2i", 0.2159, 0.7544, 0.9302], ["C", "2i", 0.2405, 0.6853, 0.426], ["C", "2i", 0.2478, 0.1199, 0.0165], ["C", "2i", 0.2623, 0.0431, 0.8935], ["C", "2i", 0.3296, 0.4946, 0.5866], ["C", "2i", 0.3381, 0.2967, 0.0572], ["C", "2i", 0.3612, 0.7676, 0.537], ["C", "2i", 0.3746, 0.1511, 0.8141], ["C", "2i", 0.4043, 0.6734, 0.6166], ["C", "2i", 0.4514, 0.4057, 0.9782], ["C", "2i", 0.469, 0.3275, 0.8561], ["H", "2i", 0.0263, 0.766, 0.1784], ["H", "2i", 0.0407, 1.0012, 0.6897], ["H", "2i", 0.174, 0.1506, 0.5015], ["H", "2i", 0.1618, 0.0395, 0.0805], ["H", "2i", 0.1773, 0.5021, 0.9595], ["H", "2i", 0.2478, 0.9191, 0.3694], ["H", "2i", 0.3161, 0.8197, 1.0129], ["H", "2i", 0.3183, 0.3489, 0.1525], ["H", "2i", 0.3628, 0.4206, 0.6487], ["H", "2i", 0.393, 0.0957, 0.7192], ["H", "2i", 0.4174, 0.9073, 0.5616], ["H", "2i", 0.4397, 0.5964, 0.2076], ["H", "2i", 0.4952, 0.74, 0.7033]], "relaxed_in": "r²SCAN+rVV10", "starting_structure": "a measured one from the Crystallography Open Database"}, "ground_state": {"method": "r²SCAN+rVV10", "program": "our DFT code", "energy_above_hull_meV_per_atom": 141, "magnetic_order": "none"}, "notes_on_the_results": {"notes": ["The remaining notes are on the crystal's structure and ground state.", "In our tests on crystals of molecules, so narrow a gap in r²SCAN+rVV10 was typically 25 to 40% narrower than HSE06's, which may itself be too narrow."]}, "run_times": {"this_property": ["Our DFT code, r²SCAN+rVV10 single point with density of states (70 atoms, 48 k-points, 336-point k-mesh for the density of states): 3.2 min on 16 vCPUs (Intel Xeon)."]}}